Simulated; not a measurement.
{"fragment": "CH3N(CH3)CH2CN(CH2)CH3", "formula": "C6H13N2", "face": "CoAl(110)", "about": "Part of a network of reactions for the thermal atomic layer deposition of CoAl on itself. The slab was cut from the crystal at rev-vdW-DF2's lattice (a = 2.839 Å), and is 6.2 Å thick, with its lowest 50% of atoms held and Al and Co outermost. It's the face that NiAl and RhAl have lowest in rev-vdW-DF2, and its surface energy is 5% above that of CoAl's own lowest, (210), at the middle of the film's range of chemical potentials. In rev-vdW-DF2's tests of this slab with Cl, CO and an adatom, a finer k-mesh than the energies' moved an energy of adsorption by up to 0.02 eV (0.8%), a wider cell (where the site was the same) by 0.006 eV (0.3%), and more held layers by 0.04 eV (1.9%), where the percentages are of those energies' mean size. The clean slab has no moment in rev-vdW-DF2, but r²SCAN+rVV10 has a magnetic state that is 41 meV an atom lower, which isn't used.", "method": "Plane-wave PAW DFT. rev-vdW-DF2 made the structures and vibrations, from starts that learned potentials proposed, and r²SCAN+rVV10, optB88-vdW and RPBE are single points on those structures. optB88-vdW is close kin to rev-vdW-DF2, so their agreement shows little, and RPBE has no dispersion, so it binds large fragments too weakly. A star marks what is adsorbed. Each fragment is alone in its cell on a clean face, where a film that grows is crowded and rough. Energies are electronic, with no zero-point energy unless they say so. The slab is Al32Co32, with its lowest 32 atoms held, in a cell of 0.91 nm² by 25 Å, with a dipole correction. Its k-mesh is 2×2 shifted for structures and 3×3 shifted for energies, which are extrapolated from a Gaussian smearing of 0.2 eV. Each energy had a search for lower electronic states. rev-vdW-DF2's also tested for a magnet, and the other methods have spin only where it found one. Free molecules and solids were relaxed in rev-vdW-DF2 too, in cells and meshes of their own, and each method has one cutoff for them and the slab. Atoms count as bonded within 1.22 times the sum of their covalent radii plus 0.1 Å, and hollows of different stacking aren't told apart. Wavenumbers are with the slab held still, so by the reduced mass the stretch of a bond to one of its atoms is too low, by up to about half where that atom is much the lighter.", "search": "The learned potential PET-MAD relaxed 112 starts, which were made by docking it at random sites. It then tried 96 changes to the lowest. Another learned potential relaxed 144 more starts. DFT relaxed 5 of the proposed structures.", "known_errors": ["Against 9 binding energies of H, O and small molecules on Ru, Rh and Ir, derived from measurements, the mean absolute error was 0.33 eV (29% of the mean size) in rev-vdW-DF2, 0.49 (43%) in r²SCAN+rVV10, 0.33 (29%) in optB88-vdW and 0.29 (25%) in RPBE. In rev-vdW-DF2, all of them were too strong. RPBE's error is mostly that of NH₃ and two alkanes, which it binds too weakly or not at all. In rev-vdW-DF2, 7 differences between them of over 0.2 eV (0.61 on average) were 25% off, and 100% had the right sign. So rev-vdW-DF2 missed our pass mark (0.2 eV and 25%, with differences under 50% off and 85% right in sign). Trends between faces are barely tested. No measured case had a halogen, a precursor or a large ligand, or was on Mo or a compound.", "A random 75 early fragments were searched again, about three times as hard and from another seed. In rev-vdW-DF2 that found a state over 0.1 eV lower (3% of a mean formation energy) in 6 of them, by at most 0.8 eV. The larger ones among them had had about 50 to 65 starts on PET-MAD, where later ones have 112."], "formation_energy_eV": {"reaction": "6 CH4(g) + 2 NH3(g) → CH3N(CH3)CH2CN(CH2)CH3* + 8.5 H2(g)", "rev-vdW-DF2": 5.25, "r²SCAN+rVV10": 5.8, "optB88-vdW": 5.24, "RPBE": 8.23, "range": "2.99 eV, 49% of their mean size (0.56 eV without RPBE)", "signs": "agree"}, "in_rev-vdW-DF2": {"bonded": "C to 1 Co (×2); N to 1 Co", "bonds_to_the_slab_Å": {"C1–Co(s)": [2.0], "C9–Co(s)": [1.87], "N13–Co(s)": [2.19]}, "own_bonds_Å": {"C1–N4": 1.49, "N4–C5": 1.47, "N4–C9": 1.34, "C9–C10": 1.52, "C10–N13": 1.49, "N13–C14": 1.49, "N13–C18": 1.49}, "bader_charge_e": -0.4, "bader_charges_e": {"C1": 0.07, "N4": -1.09, "C5": 0.31, "C9": 0.3, "C10": 0.26, "N13": -0.9, "C14": 0.28, "C18": 0.28}, "work_function_eV": {"clean": 5.0, "with_it": 3.15}, "d_band_centre_of_the_bonded_atoms_when_clean_eV": -0.72, "largest_move_of_a_slab_atom_Å": 0.24, "wavenumbers_cm-1": "40 76 103 113 122 154 191 244 253 288 304 321 352 389 407 448 493 515 590 616 646 809 844 927 963 980 994 1053 1059 1082 1105 1123 1144 1172 1190 1205 1253 1325 1358 1377 1386 1400 1406 1421 1427 1433 1439 1452 1454 1475 2844 2862 2866 2873 2910 2911 2933 2965 2975 2992 3019 3023 3052", "poses_and_their_eV_above_it_on_the_structures_mesh": [["C to 1 Co (×2); N to 1 Al", -0.03], ["C to 1 Co (×2); N to 1 Co", 0.0], ["C to 1 Al and 1 Co; H to 1 Co; C to 1 Co; N to 1 Co", 0.15], ["C to 1 Co; N to 1 Co (×2); C to 1 Al and 1 Co", 0.36]], "structure_Å": "C1 0.00 0.00 1.94; H2 -1.00 -0.10 2.39; H3 0.59 -0.83 2.38; N4 0.57 1.24 2.53; C5 0.37 1.34 3.99; H6 -0.13 0.42 4.32; H7 -0.26 2.20 4.25; H8 1.33 1.41 4.52; C9 1.21 2.16 1.80; C10 1.60 3.41 2.58; H11 0.79 4.15 2.42; H12 1.66 3.25 3.67; N13 2.88 4.07 2.19; C14 2.92 5.39 2.88; H15 2.85 5.25 3.98; H16 3.86 5.90 2.63; H17 2.08 6.01 2.54; C18 3.97 3.26 2.80; H19 3.94 2.23 2.42; H20 4.95 3.69 2.55; H21 3.84 3.23 3.90; Co(s) -0.16 -0.21 -0.04; Co(s) 1.45 2.07 -0.05; Co(s) 3.06 4.34 0.03"}, "run_times": ["a search for a fragment's poses with the learned potential PET-MAD (85 atoms): 841 s on 16 vCPUs (Intel Xeon).", "relaxations with a learned potential, and not DFT (85 atoms): 29 s on one shared H100.", "rev-vdW-DF2 relaxation of a slab, 6 runs (64 to 85 atoms): 17 to 202 s each on 16 vCPUs (AMD EPYC, Intel Xeon).", "rev-vdW-DF2 single point on a slab, with a search for lower electronic states, 4 runs (64 to 85 atoms): 11 to 371 s each on 16 vCPUs (AMD EPYC).", "r²SCAN+rVV10 single point on a slab, with a search for lower electronic states, 2 runs (64 to 85 atoms): 66 to 102 s each on 16 vCPUs (AMD EPYC).", "optB88-vdW single point on a slab, with a search for lower electronic states, 2 runs (64 to 85 atoms): 23 to 41 s each on 16 vCPUs (AMD EPYC).", "RPBE single point on a slab, with a search for lower electronic states, 2 runs (64 to 85 atoms): 18 to 25 s each on 16 vCPUs (AMD EPYC).", "rev-vdW-DF2 force constants of an adsorbate by finite differences in the DFT code, 4 runs (85 atoms): 281 to 581 s each on 16 vCPUs (AMD EPYC, Intel Xeon)."]}